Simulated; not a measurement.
{"formula": "Ba2InPuO6", "space_group": "P-1", "property": "magnetic ground state among collinear orders", "method": {"name": "r²SCAN", "program": "dft", "known_error": "On compounds of Ce, Yb and the actinides in our tests, it told rightly whether a magnet has a net moment or is an antiferromagnet in 29 of 41, and gave moments to 30 of 43 that have no magnetic order."}, "notes": ["The moments are spins alone, and a site's is that within a sphere whose radius is about 0.4 of its atom's shortest bond.", "A label such as O3 counts that element's sites, in the structure's order.", "The values with spin–orbit coupling rest on a further run, with no atom moved and the spins started along c. All the others leave it out. A small change in an actinide's spin doesn't show that the coupling matters little.", "A partly filled 5f shell has several states in r²SCAN, and a calculation can end in one that is up to 0.1 eV per atom above the lowest, with another gap and another ranking of the magnetic orders. An order of the 5f electrons can distort a crystal far more here than it really does: in our tests it strained a cubic one by 3.5%.", "The moments on plutonium are the spins alone, without the orbital moment, which opposes the spin and is usually as large or larger. The real moments on plutonium, and their order, may be quite different, or they may vanish.", "r²SCAN puts the filled 5f levels of plutonium too high and the empty ones too low, so the real gap may be much wider than r²SCAN's, as it was by 1.5 to 2 eV in our tests of three dioxides."], "caution": "Some of these results are doubtful; see the notes after them.", "structure": {"cell": {"a": 6.023, "b": 6.023, "c": 6.024, "alpha": 60.23, "beta": 60.23, "gamma": 60.51}, "sites": [["Ba", "2i", 0.2475, 0.2513, 0.2501], ["In", "1a", 0, 0, 0], ["Pu", "1h", 0.5, 0.5, 0.5], ["O", "2i", 0.2181, 0.7306, 0.286], ["O", "2i", 0.235, 0.7139, 0.7817], ["O", "2i", 0.3011, 0.2038, 0.7477]], "relaxed_in": "r²SCAN", "starting_structure": "a calculated one from the Alexandria database"}, "values": {"magnetic_order": "ferromagnetic", "kind_of_order_is_decided_in_this_method": false, "net_moment_μB_per_formula_unit": 3.0, "magnetisation_T": 0.22, "site_moments_μB": {"Pu": 2.74, "O3": -0.03}, "with_spin_orbit": {"sizes_of_spin_moments_μB": {"Pu": 2.55}, "net_spin_moment_μB_per_formula_unit": 2.83}, "without_it_on_the_same_k_points": {"sizes_of_spin_moments_μB": {"Pu": 2.74}, "net_spin_moment_μB_per_formula_unit": 3.0}, "list_of_orders_from_another_structure_or_filling": [{"order": "spins opposed in half of the Pu–Pu pairs at 6.03 Å", "energy_meV_per_magnetic_atom": -366}, {"order": "spins opposed in 2/3 of the Pu–Pu pairs at 6.03 Å", "energy_meV_per_magnetic_atom": -293}, {"order": "parallel spins", "energy_meV_per_magnetic_atom": 0}, {"order": "no moments", "energy_meV_per_magnetic_atom": 1340}]}, "ground_state": {"method": "r²SCAN", "program": "dft", "energy_above_hull_meV_per_atom": 0}, "notes_on_the_results": {"notes": ["By their coarse meshes of k-points, the list's energies can be several meV off.", "The crystal's relaxation began in space group I4/m with 10 atoms in the primitive cell, and didn't keep that symmetry.", "The magnetic order is undecided, since an order that lay near or below parallel spins in rougher runs has no final run on this structure. The values are for the lowest that has one.", "This is the lowest state found from seven collinear starts. The list's distances and energies, per Pu, are from rougher runs with fewer k-points, on the structure to which parallel spins first relaxed. With the two compared states relaxed and with the full k-points, the best other state lies 0.5 meV per Pu higher. The list leaves out further states, from −176 up. In the list, the states at 0 and +1340 are metals.", "Parallel spins gain 386 meV per Pu on leaving the crystal's symmetry, under which the electrons share a degenerate level's orbitals equally. That comes from filling some of those orbitals rather than others, together with the distortion, and mostly from the filling if the atoms hardly move.", "Spin–orbit coupling, which the search of orders leaves out, splits an f shell's levels by itself, so the real crystal may gain nothing by distorting.", "Another order, which lay 176 meV per Pu below parallel spins in the rougher runs, has no final run on this state's structure. So their lead may be smaller.", "The list is from before parallel spins gained 386 meV per Pu, so its differences hold much of that gain, and aren't couplings of the spins."]}}